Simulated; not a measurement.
{"formula": "InN", "space_group": "P6_3mc", "property": "self-trapping of a carrier as a small polaron", "of": {"carrier": "hole"}, "method": {"name": "r²SCAN supercell at one k-point, searched from several distortions in PBEsol, with the carrier's self-interaction avoided by taking its energy from an orbital of the distorted, neutral cell and its forces from a run with a twentieth of it", "program": "VASP 6.6.1, with our DFT code for the permittivities", "known_error": "In 34 cases in oxides and halides, of which only three were free holes, it agreed with measurement on whether a carrier traps itself."}, "notes": ["A starting distortion around a single atom was calculated for N and In."], "caution": "The crystal's structure or ground state is in some doubt; see the notes after the results.", "structure": {"cell": {"a": 3.548, "c": 5.722}, "sites": [["In", "2b", "1/3", "2/3", 0], ["N", "2b", "1/3", "2/3", 0.3794]], "relaxed_in": "r²SCAN", "starting_structure": "a measured one from the Crystallography Open Database"}, "values": {"trapping_energy_eV": 0.0}, "ground_state": {"method": "r²SCAN", "program": "our DFT code", "energy_above_hull_meV_per_atom": 0, "magnetic_order": "none"}, "notes_on_the_results": {"notes": ["The supercell has 72 atoms, and its images lie 10.6 Å apart. In that cell, at one mean-value k-point, away from Γ, VASP relaxed two starting distortions with PBEsol, in which none bound the hole, and then the likeliest of them with r²SCAN. In r²SCAN, at that k-point, the undistorted cell's highest filled orbital is 79% on N and 21% on In, counting only what lies within spheres about the atoms.", "No self-trapped hole was found. From the likeliest starting structure it spread too far to count as localised in both functionals, even when the forces that it exerts on the atoms were artificially increased. So the trapping energy is given as 0. A large polaron, wider than the cell, isn't ruled out.", "The remaining notes are on the crystal's structure and ground state.", "In r²SCAN, a gap as narrow as this crystal's is often half the real one, or less."]}, "run_times": {"this_property": ["Our DFT code, r²SCAN single point, 2 runs (4 atoms): 3 s (196 k-points) and 9 s (4,332 k-points) on 4 vCPUs (AMD EPYC).", "Our DFT code, r²SCAN DFPT permittivity and Born charges with their ground state (4 atoms, 144 k-points): 38 s on 4 vCPUs (AMD EPYC).", "Our DFT code, r²SCAN DFPT Γ-point phonons with their ground state (4 atoms, 144 k-points): 2.7 min on 4 vCPUs (AMD EPYC).", "pydefect, finite-size charge corrections: 3 s on 4 vCPUs (AMD EPYC)."]}}